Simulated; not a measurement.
{"formula": "HgCd7Te8", "space_group": "F-43m", "property": "Pockels effect", "method": {"name": "r²SCAN perturbation theory for χ⁽²⁾, the Raman tensors and the Born charges, and r²SCAN+rVV10 finite displacements for the vibrations at Γ, in a clamped cell at 0 K and at low optical frequency", "program": "The DFT code, with our own scripts for combining those by Veithen, Gonze and Ghosez's formula", "known_error": "In our tests on three crystals whose gaps in r²SCAN are under 1.5 eV, CdSe's r was 0.9 times the measured one, GaAs's 1.4 times, and CuCl's had the wrong sign."}, "notes": ["r is in Voigt's notation, with x, y and z along a, b and c. Symmetry gives the entries that aren't listed, and all change sign in the inverted crystal.", "Each largest value is over all polarisations of the light and directions of the field. The field's sense, which isn't given, is the one that makes r positive, and its parts' signs follow that.", "A field E changes the refractive index n by −n³rE/2.", "A direction in square brackets is a lattice vector's.", "The tests that give the known error had no compound of Hg.", "The values leave out spin–orbit coupling.", "The remaining notes are on the crystal's structure and ground state.", "Without spin–orbit coupling, a narrow gap in r²SCAN+rVV10 of a compound of Sb, Te, Hg or Tl can be too wide as well as too narrow.", "With spin–orbit coupling a gap in r²SCAN+rVV10 is usually too narrow, so it needn't be nearer the real one than the gap without."], "caution": "The crystal's structure or ground state is in some doubt; see the notes after the results.", "values": {"largest_r_pm_per_V": 8.56, "largest_n3r_pm_per_V": 198, "largest_n3r_over_the_permittivity_along_the_field_pm_per_V": 16.9, "of_the_largest_r": {"light_polarised": "along [111]", "field": "along [111]", "electrons_part_pm_per_V": 7.13, "ions_part_pm_per_V": 1.43, "clamped_permittivity_along_the_field": 11.7, "vibrations_that_give_most": [{"frequency_cm-1": 21, "part_pm_per_V": 0.55, "kinetic_energy": "47% on Hg, 33% on Te and 20% on Cd"}, {"frequency_cm-1": 142, "part_pm_per_V": 0.5, "kinetic_energy": "50% on Te and 49% on Cd"}, {"frequency_cm-1": 133, "part_pm_per_V": 0.16, "kinetic_energy": "66% on Cd and 32% on Te"}]}, "r_pm_per_V": {"r41": 7.41}, "electrons_parts_pm_per_V": {"r41": 6.18}, "ions_parts_pm_per_V": {"r41": 1.24}, "refractive_index": 2.849}, "structure": {"cell": {"a": 13.037}, "sites": [["Hg", "4a", 0, 0, 0], ["Cd", "4b", 0.5, 0.5, 0.5], ["Cd", "24g", 0.0003, 0.25, 0.25], ["Te", "16e", 0.375, 0.375, 0.375], ["Te", "16e", 0.8747, 0.8747, 0.8747]], "relaxed_in": "r²SCAN+rVV10", "starting_structure": "an ordered model of a disordered alloy, made by putting other elements into a structure from the Materials Project or the Crystallography Open Database and relaxing it with the learned potential PET-OMat"}, "ground_state": {"method": "r²SCAN+rVV10", "program": "dft", "energy_above_hull_meV_per_atom": 2, "magnetic_order": "none"}, "notes_on_the_results": {"notes": ["The electrons' response keeps r²SCAN's own gap, which is about 0.9 eV on its k-mesh, though a mesh can miss the band edges. The cell is clamped, as above its acoustic resonances, so the part that a piezoelectric strain adds is left out.", "The product n³r is largest for about the same light and field as r.", "The ratio of n³r to the clamped permittivity along the field is largest for about the same light and field as r.", "The remaining notes are on the crystal's structure and ground state.", "The ground state's band edges weren't searched for again with spin–orbit coupling, so its gap with that may be too wide."]}, "run_times": {"this_property": ["r²SCAN DFPT Raman tensors and χ⁽²⁾ with their ground state (16 atoms, 3×3×3 k-mesh, 5×5×5 k-mesh for the density and further k-points of its own for the field's response): 29 min on 16 vCPUs (AMD EPYC).", "r²SCAN+rVV10 finite-difference Γ-point phonons with their ground state (16 atoms, 4×4×4 k-mesh): 2.3 min on 16 vCPUs (AMD EPYC).", "r²SCAN DFPT permittivity and Born charges with their ground state (16 atoms, 4×4×4 k-mesh, further k-points of its own for the field's response): 86 s on 16 vCPUs (AMD EPYC).", "Together these used 8.6 vCPU-hours."]}}